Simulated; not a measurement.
{"formula": "Zn2WMoO6", "space_group": "P2_1/c", "property": "orbital make-up of the electronic states", "method": {"name": "r²SCAN+U (U = 3 eV on W and 2.7 eV on Mo), with Löwdin's projections of the states", "program": "our DFT code", "known_error": "In our tests on eleven compounds of Cr to Ni, VASP's U, which acts on other orbitals than our DFT code's, gave the d states 1 to 9 points more of the valence edge, in one made the lowest empty state another band's, and moved the d states' centre up by up to 0.4 eV and the anion's p down by up to 0.6 in the five where those were compared, while another choice of orbitals often changes a share by 10 to 60% of itself."}, "notes": ["Our DFT code projects the states on free atoms' orbitals, made orthogonal by Löwdin's method, and our own script averages over energy, so counts and shares are approximate.", "A shell's centre is the mean energy of the middle 80% of its filled states, over all its element's atoms, and its marks are the means around their 10% and 90% points. Its count includes its share of the bonds, so a formally empty shell has one too.", "What a shell has below the lowest energy that is counted, as in the 2s bands of N, O and F, is left out, so its count can be short.", "In our tests against measurement (in arXiv:1505.05245 and arXiv:2007.11150), r²SCAN put the d states of Zn and Cd 1.6 to 3.2 eV too high.", "Energies are from the valence-band top, and states are counted down to −12 eV, or −17 for Zn 3d. A shell may have gaps between its marks, so its centre is a mean and needn't be a level. Weight in a distant band can pull a mark far out, and the centre too.", "The U lowers the filled states of the shell that it acts on and raises the empty ones, so these figures depend on its size.", "The shares of the highest filled and the lowest empty state are means over any states that are degenerate with them. Those within 0.3 eV can differ, since a flatter band nearby can outweigh that state.", "The rest of the states lies in shells that aren't named, such as most elements' outer s, or in no orbital, as between the atoms. Most metals' empty p shells aren't projected on, so their neighbours' counts and shares take in part of that weight.", "These states are calculated without spin–orbit coupling, which would split W 5d.", "The remaining notes are on the crystal's structure and ground state.", "The gap in r²SCAN+U may be too narrow, but a U on Mo or W can also open a gap in a crystal that is really a metal.", "The magnetic orders were compared without spin–orbit coupling, which is strong on W, and can change which is lowest.", "r²SCAN+U can choose the wrong magnetic order, or give one to a crystal that really has none."], "caution": "The crystal's structure or ground state is in some doubt; see the notes after the results.", "structure": {"cell": {"a": 5.278, "b": 5.291, "c": 9.305, "beta": 123.53}, "sites": [["Zn", "4e", 0.2681, 0.0217, 0.7511], ["W", "2a", 0, 0, 0], ["Mo", "2d", 0.5, 0, 0.5], ["O", "4e", 0.0818, 0.1784, 0.424], ["O", "4e", 0.2581, 0.6581, 0.4397], ["O", "4e", 0.3588, 0.1057, 0.2403]], "relaxed_in": "r²SCAN+U (U = 3 eV on W and 2.7 eV on Mo)", "starting_structure": "a calculated one from the Alexandria database"}, "values": {"filled_shells": {"Zn 3d": {"electrons_per_atom": 9.9, "centre_eV": -6.21, "lower_mark_eV": -7.2, "upper_mark_eV": -4.1}, "W 5d": {"electrons_per_atom": 3.3, "centre_eV": -5.03, "lower_mark_eV": -7.6, "upper_mark_eV": -0.5}, "Mo 4d": {"electrons_per_atom": 4.1, "centre_eV": -3.24, "lower_mark_eV": -7.1, "upper_mark_eV": -0.7}, "O 2p": {"electrons_per_atom": 5.1, "centre_eV": -4.52, "lower_mark_eV": -7.2, "upper_mark_eV": -2.2}}, "shares_within_0.3_eV_of_the_valence_band_top_percent": {"W 5d": 44, "O 2p": 38, "Mo 4d": 10, "Zn 3d": 2, "the rest": 7}, "shares_within_0.3_eV_of_the_conduction_band_bottom_percent": {"W 5d": 62, "O 2p": 20, "Mo 4d": 6, "the rest": 13}, "shares_of_the_highest_filled_state_percent": {"W 5d": 49, "O 2p": 43, "Zn 3d": 2, "Mo 4d": 1, "the rest": 5}, "shares_of_the_lowest_empty_state_percent": {"W 5d": 69, "O 2p": 15, "the rest": 16}, "other_spins_edge_below_the_valence_band_top_eV": 2.02, "other_spins_edge_above_the_conduction_band_bottom_eV": 0.6, "top_and_bottom_have_opposite_spins": false}, "ground_state": {"method": "r²SCAN+U", "program": "our DFT code", "energy_above_hull_meV_per_atom": 83, "magnetic_order": "ferromagnetic"}, "notes_on_the_results": {"notes": ["The remaining notes are on the crystal's structure and ground state.", "The electrons with a U may settle in several states, and this is the lowest that a search found in this cell."]}, "run_times": {"this_property": ["Our DFT code, r²SCAN+U single point with density of states (20 atoms, 100 k-points, 847-point k-mesh for the density of states, spin-polarised): 74 s on 16 vCPUs (AMD EPYC)."]}}